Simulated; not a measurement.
{"formula": "Cu6AuGe2", "space_group": "P-62m", "property": "Mössbauer parameters", "of": {"nucleus": "197Au"}, "method": {"name": "r²SCAN", "program": "dft", "known_error": "Those of linear gold(I) were 11 to 38% too small, and those of square-planar gold(III) up to 1.9 mm/s off, most of all where the measured one is near zero."}, "notes": ["Spin–orbit coupling is left out, which can move the gradients at and beside Au. In our tests it moved some heavy elements' by next to nothing, and Bi's in Bi₂Se₃ by over half."], "values": {"sites": {"Au": {"isomer_shift_mm_per_s": null, "quadrupole_splitting_mm_per_s": -0.01}}}, "structure": {"cell": {"a": 7.144, "c": 2.721}, "sites": [["Cu", "3f", 0.3695, 0, 0], ["Cu", "3g", 0.683, 0, 0.5], ["Au", "1a", 0, 0, 0], ["Ge", "2d", "1/3", "2/3", 0.5]], "relaxed_in": "r²SCAN", "starting_structure": "a calculated one from the Alexandria database"}, "ground_state": {"method": "r²SCAN", "program": "dft", "energy_above_hull_meV_per_atom": 97, "magnetic_order": "none"}, "notes_on_the_results": {"notes": ["The parameters are for atoms at rest. Velocities are for the γ ray of 77.3 keV. The splitting has the sign of eQVzz, for the ground level's tabulated quadrupole moment Q of +547 mb (Stone, IAEA, INDC(NDS)-0833, 2021).", "At Au the isomer shift comes out as +2.41 mm/s.", "At Au, a coarser mesh of k-points changes the quadrupole splitting by 0.01 mm/s.", "So its gradient, in 10²¹ V/m², isn't given as a value: Vzz = −0.100 along c (towards a neighbouring Au) and η = 0.", "By Löwdin's projections in the DFT code, Au's d orbitals hold 9.74 electrons, and dxy + dx²−y² − (dxz + dyz)/2 − dz² is +0.01, with z along the axis of Vzz. These counts move charge from anions to cations, so they compare only between sites with like neighbours, and to about 0.03 electron. A positive imbalance makes Vzz more positive, but uneven p orbitals, which aren't counted, often outweigh it.", "The isomer shift is against a source in Pt, from the density at the nucleus by a straight line that is fitted to the measured shifts of 12 sites. It misses those by nearly a fifth of their range, so the shift isn't given as a value."]}, "run_times": {"this_property": ["r²SCAN single point with electric field gradients (9 atoms, 4,320 k-points): 3.0 min on 4 vCPUs (Intel Xeon).", "r²SCAN single point with electric field gradients on a coarser k-mesh as a check (9 atoms, 1,863 k-points): 54 s on 4 vCPUs (Intel Xeon).", "r²SCAN single point (9 atoms, 882 k-points): 85 s on 4 vCPUs (Intel Xeon).", "Together these used 21 vCPU-minutes."]}}